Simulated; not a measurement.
{"formula": "Zr2MnPd9", "space_group": "P4/mmm", "property": "plasma frequency and Fermi velocity", "method": {"name": "r²SCAN", "program": "The DFT code and BoltzTraP2 26.3.1", "known_error": "In our tests on 28 metals, its plasma frequencies missed the measured ones by 13% in the median and were mostly too high, most of all in the magnets Fe and FeSn, at 1.7 and 2.6 times the measured."}, "notes": ["BoltzTraP2 interpolated the bands from 1800 irreducible k-points. The sums over the Fermi surface are at 300 K, without spin–orbit coupling. The plasma frequency is Drude's, unscreened. All electrons are taken to have one mean free path λ, which isn't calculated. Correlations that make electrons heavier are left out.", "These are the figures of the magnetic order that is given, and can change much with that order.", "The remaining notes are on the crystal's structure and ground state.", "r²SCAN can give a metal moments that are too large, or that the real one lacks, and can choose the wrong order."], "values": {"plasma_frequency_eV": 3.76, "rms_fermi_velocity_1e5_m_per_s": 5.8, "resistivity_times_mean_free_path_1e-16_ohm_m2": 22.5, "lowest_plasma_frequency_eV": 2.7, "highest_plasma_frequency_eV": 4.19, "resistivity_times_mean_free_path_along_best_axis_1e-16_ohm_m2": 18.4, "resistivity_times_mean_free_path_along_worst_axis_1e-16_ohm_m2": 40.1, "spin_polarisation_of_current_percent": 8}, "structure": {"cell": {"a": 3.976, "c": 11.883}, "sites": [["Zr", "2g", 0, 0, 0.3268], ["Mn", "1a", 0, 0, 0], ["Pd", "1c", 0.5, 0.5, 0], ["Pd", "2e", 0, 0.5, 0.5], ["Pd", "2h", 0.5, 0.5, 0.3332], ["Pd", "4i", 0, 0.5, 0.1649]], "relaxed_in": "r²SCAN", "starting_structure": "a calculated one from the Alexandria database"}, "ground_state": {"method": "r²SCAN", "program": "dft", "energy_above_hull_meV_per_atom": 0, "magnetic_order": "ferromagnetic"}, "notes_on_the_results": {"notes": ["The plasma frequency is 4.19 eV in the ab plane and 2.70 along c, with a root mean square of 3.76.", "The resistivity times λ is 18.4 × 10⁻¹⁶ Ω m² in the ab plane and 40.1 along c, with a harmonic mean of 22.5.", "The mean plasma frequency is 2.76 eV for the majority spin and 2.55 eV for the minority spin, which add in squares. In these sums the two spins have 0.11 and 0.14 states per eV and atom, with root-mean-square velocities of 6.39 and 5.28 × 10⁵ m/s. With one relaxation time, the current's spin polarisation is 8%, in favour of the majority spin."]}, "run_times": {"this_property": ["r²SCAN single point with band energies, 14 runs (12 atoms, 648 k-points, spin-polarised): from 19 s (bands at 56 k-points) to 55 s (bands at 320 k-points) on 16 vCPUs (AMD EPYC), summing to 9.2 min.", "BoltzTraP2, band interpolation and Boltzmann transport, 5 runs (12 atoms, 14 bands): from 9 s (126 irreducible k-points) to 32 s (1,800 irreducible k-points) on 4 vCPUs (AMD EPYC), summing to 78 s.", "Together these used 2.5 vCPU-hours."]}}